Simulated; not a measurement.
{"formula": "SrCdSbBr", "space_group": "R-3m", "property": "refractive index and optical absorption", "method": {"name": "r²SCAN+rVV10 by independent particles, moved to HSE06's gap, without excitons, local fields, phonons or spin–orbit coupling", "program": "dft", "known_error": "In our tests on 54 crystals with direct gaps over 1.2 eV, it missed the refractive index measured below the gap by 3% on average, while Abbe numbers were about a quarter too high, and absorption near the edge was often only half the measured."}, "notes": ["Local fields would lower the index and the absorption most for light polarised perpendicular to its layers. In our tests on four layered semiconductors, that index less the one within the layers was 0.2 to 0.6 too high, so a large birefringence may be half the real one, and a small one many times too small or of the wrong sign. If p, d or f levels of Sb form a band edge, spin–orbit coupling mixes them, which can brighten a weak or forbidden transition, though not one that parity forbids, and can shrink the spread between polarisations.", "Coordinates of k are in the reciprocal axes of the conventional cell.", "The remaining notes are on the crystal's structure and ground state.", "Without spin–orbit coupling, a narrow gap in r²SCAN+rVV10 of a compound of Sb, Te, Hg or Tl can be too wide as well as too narrow.", "With spin–orbit coupling a gap in r²SCAN+rVV10 is usually too narrow, so it needn't be nearer the real one than the gap without."], "caution": "Some of these results are doubtful; see the notes after them.", "values": {"refractive_index_at_long_wavelengths": 2.81, "electronic_permittivity": 7.87, "refractive_index_at_589_nm": 3.23, "refractive_index_at_589_nm_by_polarisation": {"across c": 3.37, "along c": 2.96}, "birefringence_at_long_wavelengths": 0.249, "birefringence_at_589_nm": 0.406, "abbe_number": null, "onset_of_direct_absorption_at_1_per_μm_eV": 1.57, "onset_above_band_gap_eV": 0.58, "onset_of_direct_absorption_at_10_per_μm_eV": 2.29, "direct_absorption_at_589_nm_per_μm": 7.2, "efficiency_of_an_ideal_solar_cell_0.5_μm_thick_by_direct_absorption_percent": 17.2}, "structure": {"cell": {"a": 4.735, "c": 39.291}, "sites": [["Sr", "6c", 0, 0, 0.1003], ["Cd", "6c", 0, 0, 0.3073], ["Sb", "6c", 0, 0, 0.3829], ["Br", "6c", 0, 0, 0.1981]], "relaxed_in": "r²SCAN+rVV10", "starting_structure": "a calculated one from the Alexandria database"}, "ground_state": {"method": "r²SCAN+rVV10", "program": "dft", "energy_above_hull_meV_per_atom": 25, "magnetic_order": "none"}, "notes_on_the_results": {"notes": ["Every transition is moved up by 0.29 eV, which makes the least direct gap 1.01 eV, as in HSE06. That is also its band gap, to within 0.02 eV.", "The transition across r²SCAN+rVV10's least direct gap, at the zone-boundary point k = (0, 0, 1.5), is forbidden or nearly so: its Kane energy 2|p|²/m is under 0.01 eV. The first transition at that point whose mean Kane energy is 1 eV or more lies 0.57 eV higher.", "Direct absorption that is under 1 per μm, but can still matter in a thick piece, begins at the least direct gap of 1.01 eV.", "Some polarisation reaches 1 per μm at 1.56 eV, and at 2.54 eV all of them do, a spread of 0.98 eV. By axis, it is first reached at 1.56 eV across c and 2.54 eV along c.", "Up to 8 eV, the mean ε₂, smoothed by 0.1 eV, has peaks of 19 at 3.5 eV and 10 at 5.2 eV.", "Light of 589 nm lies above the direct gap, so the index there is the real part of a complex one, which we haven't tested and which can change fast with the wavelength. The mean index rises by 0.1978 from 656 to 486 nm, for an Abbe number of 11.3, which doesn't count, since the crystal absorbs at or near those wavelengths.", "Sunlight (AM1.5G) offers 49.0 mA/cm² above the band gap of 0.99 eV, of which a film 500 nm thick on a mirror, with no reflection at its front, absorbs 27.3. With only the radiative loss of a perfect absorber with that gap, a film's efficiency would be 17.2%.", "Spin–orbit coupling, which is left out, narrows the least direct gap by 0.22 eV, and may move the onsets by as much. The absorption at 589 nm could then be much stronger.", "The onsets share the error of HSE06's gap. In our tests on 27 semiconductors to which it gave under 1 eV, HSE06 missed the measured gap by 0.2 eV on average."]}, "run_times": {"this_property": ["HSE06 single point with band energies (8 atoms, 100 k-points, bands at 2 k-points): 27 s on 16 vCPUs (AMD EPYC).", "r²SCAN+rVV10 single point with independent-particle optics (8 atoms, 128 k-points, 107 bands, k·p interpolation between the k-points): 51 s on 4 vCPUs (AMD EPYC).", "r²SCAN+rVV10 single point with independent-particle optics (8 atoms, 128 k-points, 1 k-point for the optics, 24 empty bands): 22 s on 4 vCPUs (AMD EPYC).", "Together these used 12 vCPU-minutes."]}}